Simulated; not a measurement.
{"formula": "LaPdSb", "space_group": "F-43m", "property": "effective masses", "method": {"name": "r²SCAN+rVV10 without spin–orbit coupling or phonons, as the bare bands' conductivity masses, averaged over each edge's carriers at 300 K", "program": "The DFT code and BoltzTraP2 26.3.1", "known_error": "In our tests against HSE06 with spin–orbit coupling, r²SCAN's mean masses were 8% off for the electrons of 12 semiconductors and 13% off for the holes of nine, which were mostly too light."}, "notes": ["The distance to the next band is the least at one k-point, among the states within 0.1 eV of the edge.", "Spin–orbit coupling on its heavy atoms can change the masses markedly.", "Spin–orbit coupling splits a degenerate valence top, and in our tests on nine cubic crystals made the holes' density-of-states mass 1.8 times lighter.", "Coordinates of k are in the reciprocal axes of the conventional cell.", "The remaining notes are on the crystal's structure and ground state.", "Without spin–orbit coupling, a narrow gap in r²SCAN+rVV10 of a compound of Sb, Te, Hg or Tl can be too wide as well as too narrow."], "caution": "The crystal's structure or ground state is in some doubt; see the notes after the results.", "values": {"electron_mass_mₑ": 0.54, "electron_density_of_states_mass_mₑ": 2.7, "effective_density_of_conduction_states_at_300_K_per_cm3": 1.1e+20, "conduction_bottom_at": "near k = (0.75, 0, 0)", "distance_to_the_next_conduction_band_eV": 1.86, "hole_mass_mₑ": 0.25, "hole_density_of_states_mass_mₑ": 0.65, "effective_density_of_valence_states_at_300_K_per_cm3": 1.3e+19, "valence_top_at": "Γ", "distance_to_the_next_valence_band_eV": 0.0}, "structure": {"cell": {"a": 6.798}, "sites": [["La", "4a", 0, 0, 0], ["Pd", "4c", 0.25, 0.25, 0.25], ["Sb", "4b", 0.5, 0.5, 0.5]], "relaxed_in": "r²SCAN+rVV10", "starting_structure": "a calculated one from the Alexandria database"}, "ground_state": {"method": "r²SCAN+rVV10", "program": "dft", "energy_above_hull_meV_per_atom": 32, "magnetic_order": "none"}, "notes_on_the_results": {"notes": ["Three bands meet at the valence top, to within 5 meV.", "The remaining notes are on the crystal's structure and ground state.", "The crystal lies 32 meV per atom above another structure of this formula, one from the Materials Project in space group P6_3/mmc."]}, "run_times": {"this_property": ["r²SCAN+rVV10 single point with band energies, 7 runs (3 atoms, 7×7×7 k-mesh): from 6 s (bands at 1 k-point) to 15 s (bands at 320 k-points) on 4 vCPUs (AMD EPYC), summing to 74 s.", "BoltzTraP2, band interpolation and Boltzmann transport (3 atoms, 4 bands, 527 irreducible k-points): 30 s on 4 vCPUs (AMD EPYC).", "Together these used 6.9 vCPU-minutes."]}}